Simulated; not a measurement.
{"formula": "TbCo4B4", "space_group": "P4_2/nmc", "property": "electric field gradients and quadrupole couplings", "method": {"name": "r²SCAN", "program": "our DFT code", "known_error": "In our tests on 74 crystals, none a known magnet or with a U, 83 quadrupole couplings lay typically 10% from the measured ones, but small ones can be far off, and in four salts with nearly degenerate d orbitals Fe's Mössbauer splittings were mostly 1.6 to 3 times too large."}, "notes": ["The gradients are for atoms at rest. Vzz is the tensor's principal value of largest size. A coupling is the size of eQVzz/h, for the isotope's tabulated quadrupole moment Q (Stone, IAEA, INDC(NDS)-0833, 2021).", "In our tests on five metals of lanthanides with 4f in the core, each relaxed in both codes, our DFT code's and VASP's gradients at atoms other than the lanthanide and Pt differed by up to a quarter, and small ones and their asymmetries by more.", "Any hyperfine field from the 4f moments of Tb is left out.", "The remaining notes are on the crystal's structure and ground state.", "A real form can lie above another if it is made at high pressure or temperature. DFT can also misrank two forms, as r²SCAN puts rutile above anatase, and hcp Co above bcc.", "Tb is calculated as trivalent, with its 4f electrons held in the core, so their moment and levels are left out. Its PAW file is pslibrary's, regenerated with an added f projector that was set by agreement with VASP.", "r²SCAN puts the magnetic metals Cr, Fe and Co too low in energy beside many of their compounds, so one that has been made can seem unstable, most of all where that element is among its competing phases.", "r²SCAN can give a metal moments that are too large, or that the real one lacks, and can choose the wrong order."], "caution": "Some of these results are doubtful; see the notes after them.", "structure": {"origin_choice": 2, "cell": {"a": 4.998, "c": 6.935}, "sites": [["Tb", "2a", 0.75, 0.25, 0.75], ["Co", "8g", 0.25, 0.5045, 0.6158], ["B", "8g", 0.25, 0.0745, 0.9097]], "relaxed_in": "r²SCAN", "starting_structure": "a calculated one from the Materials Project"}, "values": {"sites": {"Tb": {"Vzz_1e21_V_per_m2": null}, "Co": {"Vzz_1e21_V_per_m2": -2.19, "asymmetry": 0.78, "isotope": "59Co", "quadrupole_coupling_size_MHz": 22.2, "highest_NQR_line_MHz": 4.45}, "B": {"Vzz_1e21_V_per_m2": -0.58, "asymmetry": 0.32, "isotope": "11B", "quadrupole_coupling_size_MHz": 0.565, "highest_NQR_line_MHz": 0.287}}}, "ground_state": {"method": "r²SCAN", "program": "our DFT code", "energy_above_hull_meV_per_atom": 16, "magnetic_order_without_4f_moments": "antiferromagnetic", "kind_of_order_is_decided_in_this_method": false}, "notes_on_the_results": {"notes": ["In 10²¹ V/m², Vzz comes out as −7.6 (asymmetry 0.03) at Tb. That isn't given as a value, since the 4f electrons are frozen as a round shell, which leaves out their own gradient.", "By Löwdin's projections, B's p orbital along the axis of Vzz holds 0.94 electrons, and the two across it 0.89 each on average. These counts move charge from anions to cations, so they compare only between sites with like neighbours, and to about 0.03 electron. In our tests an imbalance of under 0.2 electron followed the gradient poorly.", "At Co, a coarser mesh of k-points may change the gradient by up to a quarter, or by 0.04 × 10²¹ V/m² where it is small.", "The gradients are those of the magnetic state, whose order, uneven filling of the orbitals or slight distortion can give a site a gradient or an asymmetry that the structure's symmetry forbids. Where it makes a site's atoms differ, the largest is given. Vzz runs from −0.58 to −0.44 at B and from −2.19 to −1.76 at Co. An NQR line leaves out the hyperfine field of that order, which would split it.", "The remaining notes are on the crystal's structure and ground state.", "The crystal lies 16 meV per atom above another structure of this formula, one built by analogy with a form of SmCo₄B₄, in space group P4_2/n.", "The magnetic order is undecided, since the lowest states are too close to rank with confidence.", "In its magnetic order, a distortion strains the crystal by up to 0.4% and shifts atoms by up to 0.04 Å, which is averaged out in the structure that is given."]}, "run_times": {"this_property": ["Our DFT code, r²SCAN single point with electric field gradients, 2 runs (36 atoms, spin-polarised): 61 s (144 k-points) and 2.2 min (288 k-points) on 16 vCPUs (AMD EPYC).", "Our DFT code, r²SCAN single point (36 atoms, 250 k-points, spin-polarised): 2.2 min on 16 vCPUs (AMD EPYC).", "Together these used 87 vCPU-minutes."]}}